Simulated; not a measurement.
{"formula": "Rb2CrF8", "space_group": "C2/m", "property": "magnetic ground state among collinear orders", "method": {"name": "r²SCAN", "program": "dft", "known_error": "On insulators without a U in our tests, it told rightly whether a magnet has a net moment or is an antiferromagnet in 124 of 135, missed measured ordered moments by 0.4 μB on average, and gave an order to 9 of 22 that really have none. Its competing phases and elements may have used any of our builds. Put on one zero, their energies agreed within 0.13 meV per atom in nine of ten, but about one magnetic run in fifty ended in another state."}, "notes": ["The moments are spins alone, and a site's is that within a sphere whose radius is about 0.4 of its atom's shortest bond.", "A label such as F1 counts that element's sites, in the structure's order."], "caution": "Some of these results are doubtful; see the notes after them.", "values": {"magnetic_order": "ferrimagnetic", "kind_of_order_is_decided_in_this_method": false, "net_moment_μB_per_formula_unit": 0.0, "site_moments_μB": {"Cr": 0.83, "F1": -0.04, "F2": -0.48}, "list_of_orders": [{"order": "parallel spins on Cr with F2 opposed", "energy_meV_per_magnetic_atom": 0}, {"order": "spins opposed in none of the Cr–Cr pairs at 5.07 Å and all at 6.97 Å", "energy_meV_per_magnetic_atom": 0.3}, {"order": "spins opposed in none of the Cr–Cr pairs at 5.07 Å and all at 6.97 Å, with other directions of the spins on F (a net 1.0 μB per formula unit)", "energy_meV_per_magnetic_atom": 0.4}, {"order": "spins opposed in none of the Cr–Cr pairs at 5.07 Å and half at 6.97 Å", "energy_meV_per_magnetic_atom": 0.4}, {"order": "spins opposed in all of the Cr–Cr pairs at 5.07 Å and none at 6.97 Å", "energy_meV_per_magnetic_atom": 1.0}]}, "structure": {"cell": {"a": 11.343, "b": 8.112, "c": 5.066, "beta": 114.14}, "sites": [["Rb", "4i", 0.3254, 0, 0.7], ["Cr", "2a", 0, 0, 0], ["F", "4i", 0.089, 0, 0.7914], ["F", "4i", 0.4315, 0, 0.3018], ["F", "8j", 0.1049, 0.1549, 0.226]], "relaxed_in": "r²SCAN", "starting_structure": "a calculated one from the Alexandria database"}, "ground_state": {"method": "r²SCAN", "program": "dft", "energy_above_hull_meV_per_atom": 41}, "notes_on_the_results": {"notes": ["By their coarse meshes of k-points, the list's energies can be several meV off.", "The magnetic order is undecided, since the lowest states are too close to rank with confidence. One of them has opposed spins and no net moment, and the values are for another.", "This is the lowest state found from 31 collinear starts. The list's distances and energies, per Cr, are from rougher runs with fewer k-points, on one structure close to the final one. With the full k-points, and relaxed only where that promised a gain, the best other state whose large spins aren't parallel lies 0.3 meV per Cr higher. In the rougher runs, an opposed order at +1.0 meV per Cr has a gap in r²SCAN that is 0.09 eV wider than parallel spins'. Spins are opposed in all of the contacts between its F₂ radicals and their nearest Cr atoms, at 4.49 to 4.51 Å. In the list, each spin on F was started as it lies to its nearest metal spin in this state, unless it has other directions. The list leaves out further states.", "Without a U, the gap in r²SCAN of a compound with moments on an open d shell can be several times too narrow."]}}